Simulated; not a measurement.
{"formula": "GeO2", "space_group": "C2/c", "property": "refractive index and optical absorption", "method": {"name": "r²SCAN by independent particles, moved to HSE06's gap, without excitons, local fields, phonons or spin–orbit coupling", "program": "dft", "known_error": "In our tests on 54 crystals with direct gaps over 1.2 eV, it missed the refractive index measured below the gap by 3% on average, while Abbe numbers were about a quarter too high, and absorption near the edge was often only half the measured."}, "notes": ["The remaining notes are on the crystal's structure and ground state.", "The gap in r²SCAN is typically 20 to 30% too narrow, by our tests."], "structure": {"cell": {"a": 7.394, "b": 13.134, "c": 7.362, "beta": 118.06}, "sites": [["Ge", "8f", 0.1822, 0.1379, 0.0685], ["Ge", "8f", 0.2132, 0.4094, 0.4523], ["O", "4c", 0.25, 0.25, 0], ["O", "4e", 0, 0.3542, 0.25], ["O", "8f", 0.0758, 0.1095, 0.5907], ["O", "8f", 0.1753, 0.4597, 0.9668], ["O", "8f", 0.2445, 0.1548, 0.3258]], "relaxed_in": "r²SCAN", "starting_structure": "a calculated one from the Alexandria database"}, "values": {"refractive_index_at_long_wavelengths": 1.69, "electronic_permittivity": 2.87, "refractive_index_at_589_nm": 1.71, "birefringence_at_long_wavelengths": 0.009, "birefringence_at_589_nm": 0.009, "abbe_number": 51, "onset_of_direct_absorption_at_1_per_μm_eV": 5.48, "onset_above_band_gap_eV": 0.29, "onset_of_direct_absorption_at_10_per_μm_eV": 6.02, "direct_absorption_at_589_nm_per_μm": 0, "efficiency_of_an_ideal_solar_cell_0.5_μm_thick_by_direct_absorption_percent": 0.0}, "measured": ["Measured on GeO2 (P42/mnm): electronic permittivity 4.1 (in the basal plane).", "Measured on GeO2 (amorphous): refractive index 1.62.", "Measured on GeO2 (phase not stated): refractive index 2.016 (at 589 nm, cation coordination 6, mean if anisotropic).", "Measured on GeO2 (amorphous): refractive index 1.607 (at 589 nm).", "Measured on GeO2 (hexagonal, P3121): size of the birefringence 0.04."], "ground_state": {"method": "r²SCAN", "program": "dft", "energy_above_hull_meV_per_atom": 89, "magnetic_order": "none"}, "notes_on_the_results": {"notes": ["Every transition is moved up by 1.25 eV, which makes the least direct gap 5.34 eV, as in HSE06. The band gap in HSE06 is 5.19 eV, and without phonons nothing is absorbed between the two.", "The transition across r²SCAN's least direct gap, at Γ, is weak: its Kane energy 2|p|²/m is 0.26 eV, as a mean over polarisations. The first transition at that point whose mean Kane energy is 1 eV or more lies 0.14 eV higher.", "Some polarisation reaches 1 per μm at 5.47 eV, and at 5.55 eV all of them do, a spread of 0.09 eV. The first polarisation lies nearly perpendicular to the bc plane and the last along b, 90° apart.", "Up to 12 eV, the mean ε₂, smoothed by 0.1 eV, has a peak of 2.1 at 9.3 eV.", "The onsets share the error of HSE06's gap. In our tests on crystals other than halides to which it gave 4 to 6 eV, HSE06 missed 14 measured band gaps by 0.4 eV on average, nearly always too narrow, and 28 edges of absorption by as much, either way.", "The remaining notes are on the crystal's structure and ground state.", "The crystal lies 89 meV per atom above another structure of this formula, one from the Materials Project in space group P4_2/mnm."]}, "run_times": {"this_property": ["HSE06 single point with band energies (24 atoms, 20 k-points, bands at 4 k-points): 14 s on 16 vCPUs (AMD EPYC).", "r²SCAN single point with independent-particle optics (24 atoms, 60 k-points, 174 bands, k·p interpolation between the k-points): 2.0 min on 4 vCPUs (Intel Xeon).", "r²SCAN single point with independent-particle optics (24 atoms, 60 k-points, 1 k-point for the optics, 41 empty bands): 40 s on 4 vCPUs (Intel Xeon).", "Together these used 14 vCPU-minutes."]}}